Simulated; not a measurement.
{"material": "amorphous SiO₂/largely crystalline HfO₂ with an oxide layer of 75% Ca and 25% V", "family": "dipole layers between amorphous silica and largely crystalline hafnia", "design": {"dopant": "Ca", "codopant": "V", "share": 25}, "added_cations_1e14_per_cm2": {"Ca": 5.44, "V": 1.81}, "method": "Learned potentials made this structure. NEP89 quenched the two films, and PET-MAD relaxed them, and then, with every mass set to 25 u, melted the middle of the stack at 5000 K, held it at 3200 K for 4.5 ps, cooled it to 1400 K in 9 ps and then to 100 K, and relaxed it. r²SCAN at 500 eV (PAW, Γ point, dipole correction) then relaxed it for up to 12 steps, towards 0.12 eV/Å. Atoms tagged 0 stayed where the potentials put them, and those tagged 2 moved as one body. The undoped stacks' and crystalline oxides' values were calculated beforehand in the DFT code, with the same PAW files. A threshold shift is the vacuum step of a blank, which is the same stack with a layer of HfO₂, less this stack's.", "check_against_measurements": "This method missed its check: for six elements, differences between mean shifts were 0.32 V off, where 0.25 was allowed and predicting no change gives 0.44. That supports a large change's direction, and not its size. The other quantities are unchecked. No measured shift was compared for Ca. No measured shift was compared for V.", "limits": "There is no silicon channel, gate metal or fixed charge, and the layer was put at the interface by hand. The potentials have no explicit long-range electrostatics. PET-MAD's energies favour large dipoles more than r²SCAN's do, so it probably exaggerates differences between layers. The slab's free faces can set its gap. The melt's height is fixed by an assumed volume for each oxide, which the added thickness mostly repeats.", "note": "This is one small glass. Its step scatters from glass to glass by 0.6 to 1.2 V, depending on the layer, so only the mean of many is a prediction. A state's shares are as the DFT code divides it among the atoms, and another division would give other shares.", "zero_of_the_shifts": "The blank only adds HfO₂ to HfO₂, which should shift nothing, yet its vacuum step lies 0.26 ± 0.05 V from that of the stack with no layer, for an unknown cause. So the zero of these shifts is unsure by about that much, and those from the blank were mostly more negative than the measured ones.", "threshold_shift_of_all_cells_V": {"mean": -0.585, "standard_error": 0.078, "cells": 127, "mean_from_the_stack_with_no_layer": -0.326}, "r2SCAN": {"vacuum_step_hafnia_less_silica_eV": -1.187, "slab_gap_eV": 2.017, "highest_filled_state_shares": {"O": 0.96, "Si": 0.0, "Hf": 0.04, "Ca": 0.0, "V": 0.0}, "lowest_empty_state_shares": {"O": 0.27, "Si": 0.0, "Hf": 0.02, "Ca": 0.01, "V": 0.7}, "threshold_shift_V": -0.103, "largest_force_left_eV_per_angstrom": 0.114, "dopants": {"Ca": {"effective_coordination_number": 4.29, "oxygen_bond_angstrom": 2.3, "share_of_its_oxygens_on_Si": 0.45, "share_of_its_oxygens_on_Hf": 0.55}, "V": {"effective_coordination_number": 3.59, "oxygen_bond_angstrom": 1.7, "share_of_its_oxygens_on_Si": 0.25, "share_of_its_oxygens_on_Hf": 0.38}}, "Si_O_Si_bridges": 41, "oxygens_on_one_Si": 14, "O_O_bonds": 0}, "structure_from_the_learned_potentials": {"cell_angstrom": [10.5, 10.5, 29.0], "elements": "O Si O Si O O O Si Si Si Si O O O O O O O Si O O O O O O O O Si Si O O O Si Si Si Si O O O O O Si O Si Si O O Si O O O Si Si Si O O Si O O O O O O O O O O Si Si O O Si O O O Hf Hf O O O O Hf Hf O O Hf O O O Hf Hf O Hf O O O O O O Hf Hf Hf O Hf Hf O O O O O O O O O Hf Hf Hf O O O O Hf Hf O O O Hf O O Hf O Hf Hf O Hf O O O O Hf O O O O O Ca V Ca O Ca Ca Ca Ca O O O O O V O O O O", "tags": "0001110010001000011100110010001011000011000011100001111111001111101111101221112211222212211111211122221112111111111222212222221111212121221222221111111111111111111", "positions_angstrom": [[5.39, 8.342, 5.802], [2.246, 3.444, 5.886], [2.34, 6.485, 7.87], [2.213, 8.85, 11.598], [9.082, 5.178, 10.674], [5.433, 9.958, 12.719], [1.194, 2.421, 5.168], [0.856, 8.887, 6.384], [7.784, 4.403, 10.045], [4.861, 2.137, 6.5], [2.404, 6.354, 6.241], [0.125, 1.775, 7.493], [5.891, 7.344, 12.879], [1.341, 10.381, 5.947], [5.27, 7.155, 8.118], [6.27, 3.005, 6.512], [5.158, 4.375, 8.361], [3.337, 3.71, 9.981], [1.524, 1.364, 11.26], [6.699, 7.581, 15.391], [3.773, 2.955, 5.593], [7.704, 4.504, 8.396], [7.735, 9.848, 14.056], [2.485, 9.325, 14.881], [3.962, 6.274, 5.872], [1.108, 8.76, 7.982], [2.27, 8.081, 10.194], [6.443, 4.4, 7.365], [5.823, 9.786, 6.416], [7.312, 9.922, 5.827], [7.309, 0.206, 10.153], [1.628, 7.661, 5.646], [9.126, 6.029, 17.466], [6.994, 1.657, 10.724], [0.986, 2.712, 8.473], [5.941, 8.342, 8.973], [6.418, 5.698, 6.373], [5.719, 9.681, 8.044], [2.299, 10.462, 11.413], [10.2, 9.283, 15.155], [4.353, 1.982, 8.052], [0.433, 1.247, 5.99], [5.031, 0.62, 5.942], [8.786, 10.09, 6.38], [6.561, 0.347, 13.514], [5.289, 8.456, 10.467], [3.508, 8.321, 12.388], [1.553, 7.498, 8.884], [9.752, 8.802, 6.116], [9.444, 0.815, 5.528], [1.853, 4.984, 5.551], [2.631, 4.047, 11.398], [0.078, 5.17, 10.105], [5.937, 6.589, 14.337], [9.613, 9.474, 10.422], [2.379, 2.521, 12.04], [5.089, 8.485, 12.072], [5.508, 2.296, 10.361], [0.121, 3.906, 9.121], [8.699, 10.322, 7.995], [7.546, 8.271, 9.191], [6.49, 4.886, 10.79], [7.044, 1.487, 12.38], [0.319, 6.6, 9.417], [1.405, 1.742, 9.714], [2.088, 3.343, 7.485], [1.247, 4.867, 11.201], [8.402, 9.663, 9.436], [4.611, 3.102, 9.203], [8.071, 2.781, 10.338], [9.02, 0.313, 19.427], [5.295, 6.881, 6.516], [4.128, 3.192, 15.059], [7.756, 0.579, 23.828], [7.428, 9.329, 22.014], [4.303, 3.139, 16.979], [7.927, 8.972, 16.05], [0.886, 7.803, 20.022], [10.197, 0.584, 23.777], [4.9, 9.335, 21.818], [0.152, 1.348, 12.193], [2.441, 1.126, 18.638], [1.066, 4.079, 22.303], [2.505, 4.078, 23.829], [4.947, 7.584, 23.776], [8.902, 5.829, 23.403], [5.945, 1.193, 14.702], [7.756, 4.079, 23.832], [2.179, 2.329, 22.015], [10.126, 2.065, 19.764], [3.865, 6.511, 16.842], [1.216, 1.403, 14.938], [7.216, 4.317, 18.439], [6.26, 0.537, 19.958], [2.506, 0.578, 23.829], [6.326, 2.662, 17.366], [4.4, 6.488, 14.953], [4.4, 7.756, 18.424], [7.428, 2.33, 22.016], [3.651, 5.828, 23.404], [3.652, 9.328, 23.403], [6.316, 4.08, 22.304], [0.718, 3.822, 20.063], [4.92, 5.99, 19.76], [7.47, 0.945, 18.38], [2.178, 9.329, 22.015], [3.616, 1.246, 16.966], [6.18, 7.574, 20.19], [1.149, 0.797, 20.188], [3.489, 9.979, 19.319], [6.112, 4.387, 20.118], [5.298, 5.203, 17.804], [8.337, 5.963, 18.911], [3.056, 3.062, 18.716], [2.226, 8.371, 18.753], [1.065, 0.579, 22.304], [8.902, 2.33, 23.405], [10.197, 4.084, 23.773], [10.151, 2.336, 21.819], [2.859, 4.762, 16.768], [7.757, 7.579, 23.829], [1.066, 7.579, 22.301], [8.902, 9.329, 23.404], [2.506, 7.578, 23.827], [10.15, 9.338, 21.817], [10.15, 5.838, 21.818], [5.38, 9.304, 19.481], [0.935, 8.638, 12.622], [8.389, 2.778, 18.94], [1.668, 4.659, 18.55], [2.178, 5.828, 22.015], [0.183, 0.461, 16.441], [6.316, 7.579, 22.303], [1.329, 9.956, 17.72], [6.315, 0.578, 22.302], [8.688, 0.374, 16.717], [7.429, 5.828, 22.017], [10.197, 7.584, 23.774], [2.949, 5.966, 19.31], [3.651, 2.328, 23.405], [4.901, 2.335, 21.82], [4.946, 4.083, 23.776], [4.947, 0.581, 23.775], [4.9, 5.838, 21.819], [9.022, 7.611, 17.023], [9.446, 9.847, 12.492], [0.166, 2.286, 13.812], [7.306, 3.259, 15.24], [6.521, 5.103, 14.183], [2.567, 4.864, 14.418], [9.235, 8.471, 19.908], [3.656, 0.932, 14.717], [5.59, 3.989, 12.463], [0.6, 1.962, 17.842], [0.137, 5.494, 17.61], [1.317, 6.835, 14.635], [2.174, 7.444, 17.057], [9.175, 2.088, 14.498], [1.165, 8.442, 14.447], [8.214, 4.898, 16.668], [0.552, 3.862, 13.824], [3.554, 4.803, 12.427], [6.706, 9.547, 17.78]]}, "structure_after_r2SCAN": {"cell_angstrom": [10.5, 10.5, 29.0], "elements": "O Si O Si O O O Si Si Si Si O O O O O O O Si O O O O O O O O Si Si O O O Si Si Si Si O O O O O Si O Si Si O O Si O O O Si Si Si O O Si O O O O O O O O O O Si Si O O Si O O O Hf Hf O O O O Hf Hf O O Hf O O O Hf Hf O Hf O O O O O O Hf Hf Hf O Hf Hf O O O O O O O O O Hf Hf Hf O O O O Hf Hf O O O Hf O O Hf O Hf Hf O Hf O O O O Hf O O O O O Ca V Ca O Ca Ca Ca Ca O O O O O V O O O O", "tags": "0001110010001000011100110010001011000011000011100001111111001111101111101221112211222212211111211122221112111111111222212222221111212121221222221111111111111111111", "positions_angstrom": [[5.39, 8.342, 5.802], [2.246, 3.444, 5.886], [2.34, 6.485, 7.87], [2.297, 8.902, 11.563], [9.089, 5.156, 10.677], [5.496, 10.059, 12.691], [1.194, 2.421, 5.168], [0.856, 8.887, 6.384], [7.807, 4.357, 10.042], [4.861, 2.137, 6.5], [2.404, 6.354, 6.241], [0.125, 1.775, 7.493], [6.009, 7.467, 12.853], [1.341, 10.381, 5.947], [5.27, 7.155, 8.118], [6.27, 3.005, 6.512], [5.158, 4.375, 8.361], [3.36, 3.683, 9.972], [1.591, 1.379, 11.242], [6.629, 7.745, 15.424], [3.773, 2.955, 5.593], [7.704, 4.504, 8.396], [7.785, 9.959, 14.049], [2.716, 9.432, 14.775], [3.962, 6.274, 5.872], [1.108, 8.76, 7.982], [2.291, 8.082, 10.186], [6.443, 4.4, 7.365], [5.823, 9.786, 6.416], [7.312, 9.922, 5.827], [7.342, 0.17, 10.179], [1.628, 7.661, 5.646], [9.17, 6.313, 17.384], [7.046, 1.656, 10.676], [0.986, 2.712, 8.473], [5.941, 8.342, 8.973], [6.418, 5.698, 6.373], [5.719, 9.681, 8.044], [2.424, 10.509, 11.336], [10.395, 9.568, 15.049], [4.353, 1.982, 8.052], [0.433, 1.247, 5.99], [5.031, 0.62, 5.942], [8.786, 10.09, 6.38], [6.63, 0.46, 13.469], [5.31, 8.507, 10.457], [3.583, 8.367, 12.364], [1.553, 7.498, 8.884], [9.752, 8.802, 6.116], [9.444, 0.815, 5.528], [1.853, 4.984, 5.551], [2.662, 4.085, 11.366], [0.08, 5.177, 10.093], [5.981, 6.725, 14.316], [9.639, 9.44, 10.403], [2.395, 2.566, 12.044], [5.153, 8.577, 12.059], [5.546, 2.243, 10.317], [0.121, 3.906, 9.121], [8.699, 10.322, 7.995], [7.55, 8.255, 9.173], [6.526, 4.737, 10.867], [7.154, 1.557, 12.334], [0.31, 6.612, 9.413], [1.428, 1.753, 9.706], [2.088, 3.343, 7.485], [1.28, 4.895, 11.16], [8.418, 9.637, 9.43], [4.643, 3.087, 9.204], [8.14, 2.731, 10.223], [9.01, 0.619, 19.362], [5.295, 6.881, 6.516], [4.164, 3.382, 14.93], [7.75, 0.885, 23.718], [7.422, 9.635, 21.904], [4.353, 3.401, 16.852], [7.806, 9.203, 16.07], [0.895, 8.123, 19.889], [10.191, 0.89, 23.667], [4.893, 9.641, 21.708], [0.236, 1.334, 12.199], [2.42, 1.405, 18.483], [1.059, 4.385, 22.193], [2.499, 4.384, 23.72], [4.94, 7.889, 23.666], [8.896, 6.135, 23.293], [6.032, 1.355, 14.631], [7.75, 4.385, 23.722], [2.172, 2.635, 21.905], [10.139, 2.382, 19.658], [3.897, 6.789, 16.735], [1.444, 1.596, 14.865], [7.226, 4.622, 18.352], [6.245, 0.825, 19.872], [2.5, 0.884, 23.719], [6.384, 2.962, 17.232], [4.418, 6.618, 14.834], [4.375, 8.054, 18.338], [7.422, 2.636, 21.906], [3.644, 6.134, 23.294], [3.645, 9.633, 23.293], [6.309, 4.386, 22.194], [0.731, 4.123, 19.947], [4.926, 6.288, 19.66], [7.466, 1.237, 18.321], [2.172, 9.635, 21.905], [3.73, 1.493, 16.9], [6.167, 7.875, 20.084], [1.16, 1.118, 20.064], [3.45, 10.279, 19.209], [6.129, 4.687, 20.018], [5.338, 5.503, 17.706], [8.374, 6.246, 18.821], [3.064, 3.326, 18.569], [2.203, 8.691, 18.598], [1.058, 0.885, 22.194], [8.896, 2.635, 23.295], [10.191, 4.39, 23.663], [10.145, 2.642, 21.709], [2.913, 5.028, 16.65], [7.75, 7.885, 23.719], [1.06, 7.885, 22.191], [8.895, 9.635, 23.294], [2.5, 7.883, 23.717], [10.144, 9.644, 21.708], [10.143, 6.144, 21.708], [5.327, 9.604, 19.417], [1.038, 8.756, 12.602], [8.386, 3.066, 18.846], [1.704, 4.927, 18.434], [2.172, 6.133, 21.905], [0.114, 0.782, 16.286], [6.309, 7.885, 22.193], [1.317, 10.267, 17.555], [6.309, 0.884, 22.193], [8.647, 0.568, 16.677], [7.422, 6.134, 21.907], [10.191, 7.89, 23.664], [2.97, 6.217, 19.204], [3.645, 2.634, 23.295], [4.894, 2.641, 21.711], [4.94, 4.389, 23.666], [4.94, 0.886, 23.665], [4.893, 6.144, 21.71], [9.024, 7.899, 16.94], [9.508, 9.835, 12.483], [0.351, 2.369, 13.761], [7.577, 3.489, 15.224], [6.596, 5.246, 14.186], [2.585, 5.075, 14.339], [9.241, 8.774, 19.82], [3.767, 1.069, 14.699], [5.57, 3.978, 12.616], [0.584, 2.27, 17.698], [0.183, 5.799, 17.506], [1.351, 7.005, 14.593], [2.201, 7.714, 16.925], [9.456, 2.106, 14.678], [1.316, 8.63, 14.439], [8.288, 5.171, 16.582], [0.608, 3.968, 13.707], [3.589, 4.865, 12.368], [6.636, 9.822, 17.709]]}, "run_times": ["melt and quench of 2 cells with the learned potential PET-MAD, 64 runs (163 atoms): 2,409 to 5,309 s each on 4 vCPUs (AMD EPYC, Intel Xeon).", "r²SCAN relaxation, 127 runs (163 atoms): 123 to 1,104 s each on 16 vCPUs (AMD EPYC, Intel Xeon).", "HSE06 single point, 4 runs (163 atoms): 705 to 958 s each on 16 vCPUs (AMD EPYC, Intel Xeon)."]}